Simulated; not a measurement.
{"formula": "Ti3Ir2Sn3", "space_group": "P-62m", "property": "relaxed structure and formation energy", "method": {"name": "r²SCAN", "program": "dft", "known_error": "On alloys and other crystals with few anions or none in our tests, it missed measured formation enthalpies by 0.05 eV per atom and volumes by 1.5% on average. Its competing phases and elements may have used any of our builds. Put on one zero, their energies agreed within 0.13 meV per atom in nine of ten, but about one magnetic run in fifty ended in another state."}, "notes": ["A learned potential took the relaxation's first steps, and DFT finished it. No distortion of lower symmetry was looked for, except any that an order of spins or orbitals brings, so the crystal may be unstable against one.", "The values with spin–orbit coupling rest on a further run, with no atom moved and the spins started along c. All the others leave it out.", "The hull is built from a list of measured and predicted phases of these elements, in the same method. Most of those were relaxed by a learned potential and then loosely by DFT, which in a few left the potential's cell as it was.", "In our tests the cohesive energies of 22 transition metals missed by 0.4 eV per atom on average, and a compound carries its elements' errors in proportion.", "The states at the Fermi level are averaged over about 0.1 eV.", "The formation energy is relative to ω-Ti (lower in r²SCAN than its usual form), fcc Ir and grey Sn.", "Our list of phases has no other structure of this formula, so none was compared.", "r²SCAN puts grey tin, the reference for Sn, about 0.1 eV per atom too far below white tin, the metal (against the real difference in Mehl et al., arXiv:2010.07168). So a metal's formation energy can be about 0.1 eV too high for each Sn atom, as our fit to measured intermetallics also finds, with a wide scatter. That changes its energy above the hull only where elemental Sn is a competing phase."], "caution": "Some of these results are doubtful; see the notes after them.", "values": {"formation_energy_eV_per_atom": -0.558, "energy_above_hull_meV_per_atom": 79, "cohesive_energy_eV_per_atom": 5.32, "band_gap_eV": 0.0, "states_at_fermi_level_per_eV_per_atom": 0.57, "unenhanced_sommerfeld_coefficient_mJ_per_K2_per_mol_of_atoms": 1.35, "density_g_per_cm3": 10.29, "volume_Å3_per_atom": 17.84, "magnetic_order": "ferrimagnetic", "kind_of_order_is_decided_in_this_method": false, "net_moment_μB_per_formula_unit": 0.37, "formation_energy_with_spin_orbit_eV_per_atom": -0.551, "band_gap_with_spin_orbit_eV": 0.0, "states_at_fermi_level_with_spin_orbit_per_eV_per_atom": 0.58, "dimensions_of_bonding": 3, "is_polar": false, "nearest_neighbours_Å": {"Ti–Ir": 2.75, "Ir–Sn": 2.81}, "neighbours": {"Ti": "4 Ir at 2.75 Å, 6 Sn (4 at 2.94 and 2 at 3.04 Å) and 2 Ti at 2.98 Å", "Ir": "6 Ti at 2.75 Å, 3 Sn at 2.81 Å and 2 Ir at 2.98 Å", "Sn": "2 Ir at 2.81 Å, 6 Ti (4 at 2.94 and 2 at 3.04 Å) and 4 Sn (2 at 2.98 and 2 at 3.31 Å)"}, "lowest_mixture_of_other_formulas": [{"formula": "TiIrSn", "space_group": "Cm", "share_of_atoms": 0.75, "formation_energy_eV_per_atom": -0.726, "structure_is_by_analogy": true}, {"formula": "Ti6Sn5", "space_group": "P6_3/mmc", "share_of_atoms": 0.172, "formation_energy_eV_per_atom": -0.397, "structure_is_from": "the Materials Project"}, {"formula": "Ti2Sn3", "space_group": "Cmce", "share_of_atoms": 0.078, "formation_energy_eV_per_atom": -0.303, "structure_is_from": "the Materials Project"}], "energy_above_that_mixture_meV_per_atom": 79}, "structure": {"cell": {"a": 7.441, "c": 2.976}, "sites": [["Ti", "3f", 0.3869, 0, 0], ["Ir", "2d", "1/3", "2/3", 0.5], ["Sn", "3g", 0.7434, 0, 0.5]], "relaxed_in": "r²SCAN", "before_relaxation": {"source": "a calculated one from the Alexandria database", "space_group": "P-62m", "cell": {"a": 7.469, "c": 2.995}, "sites": [["Ti", "3f", 0.3879, 0, 0], ["Ir", "2d", "1/3", "2/3", 0.5], ["Sn", "3g", 0.7451, 0, 0.5]]}}, "notes_on_the_results": {"notes": ["The relaxed crystal is itself among the listed phases, one from Alexandria.", "The magnetic order is undecided, since most of the net moment is that of Ti spins, alone or in chains or layers, on which the other spins' couplings largely cancel, and no order was obtained that differs only in that these alternate. DFT often gives a metal weak moments that the real one lacks, so this one's may not be real."]}, "run_times": {"relaxation_and_ground_state": ["The learned potential PET-MAD, first guess at the structure, which DFT may not use (8 atoms): 21 s on 4 vCPUs (Intel Xeon).", "r²SCAN single point, 11 runs: from 5 s (8 atoms, 300 k-points, light settings) to 30 s (16 atoms, 150 k-points, spin-polarised, light settings) on 4 vCPUs (AMD EPYC), summing to 3.7 min.", "r²SCAN single point, 2 runs (spin-polarised): 25 s (8 atoms, 833 k-points) and 27 s (16 atoms, 216 k-points, light settings) on 16 vCPUs (AMD EPYC).", "r²SCAN relaxation (8 atoms, 300 k-points, 5 steps): 13 s on 4 vCPUs (AMD EPYC).", "r²SCAN relaxation, 2 runs (8 atoms, spin-polarised): 16 s (325 k-points, 4 steps) and 21 s (833 k-points, 3 steps) on 16 vCPUs (AMD EPYC).", "r²SCAN single point, 2 runs (16 atoms, 216 k-points, spin-polarised, light settings): 54 to 70 s each on 16 vCPUs (AMD EPYC).", "r²SCAN single point with band energies (8 atoms, 833 k-points, bands at 328 k-points, spin-polarised): 37 s on 16 vCPUs (AMD EPYC).", "r²SCAN single point with density of states (8 atoms, 160 k-points, 1,280-point k-mesh for the density of states, spin-polarised): 21 s on 16 vCPUs (AMD EPYC).", "r²SCAN+SOC single point with density of states (8 atoms, 160 k-points, 1,280-point k-mesh for the density of states): 60 s on 16 vCPUs (AMD EPYC).", "Together these used 1.8 vCPU-hours."]}}